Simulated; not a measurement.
{"fragment": "Al(C2H5)3", "formula": "AlC6H15", "covered_by": "Al*, 4 in the cell, or 3.9 a nm²", "face": "IrAl(110)", "about": "Part of a network of reactions for the thermal atomic layer deposition of IrAl on itself. The slab was cut from the crystal at rev-vdW-DF2's lattice (a = 3.006 Å), and is 6.5 Å thick, with its lowest 50% of atoms held and Al and Ir outermost. In rev-vdW-DF2 it had the lowest surface energy, by only 1 to 3%, of 8 endings of 5 low-index faces that aren't polar, each in its smallest cell, at chemical potentials midway between those of the film's equilibria with its two neighbouring solids. In rev-vdW-DF2's tests of this slab with Cl, CO and an adatom, a finer k-mesh than the energies' moved an energy of adsorption by up to 0.04 eV (2.2%), a wider cell (where the site was the same) by 0.02 eV (1.0%), and more held layers by 0.08 eV (4.1%), where the percentages are of those energies' mean size.", "method": "Plane-wave PAW DFT in our DFT code. rev-vdW-DF2 made the structures and vibrations, from starts that learned potentials proposed, and r²SCAN+rVV10, optB88-vdW and RPBE are single points on those structures. optB88-vdW is close kin to rev-vdW-DF2, so their agreement shows little. RPBE has no dispersion, so it binds large fragments too weakly, to the slab and to each other. A star marks what is adsorbed. Energies are electronic, with no zero-point energy unless they say so. PET-MAD ran with D3 dispersion. The slab is Al32Ir32, with its lowest 32 atoms held, in a cell of 1.02 nm² by 25 Å, with a dipole correction. Its k-mesh is 2×2 shifted for structures and 3×3 for energies, which are extrapolated from a Gaussian smearing of 0.2 eV. Each energy had a search for lower electronic states. rev-vdW-DF2's also tested for a magnet, and the other methods have spin only where it found one. In a bond or a structure the slab's atoms are marked (s) and the layer's (l), and z is from the slab's highest atom under the layer alone. Atoms count as bonded within 1.22 times the sum of their covalent radii plus 0.1 Å, and hollows of different stacking aren't told apart. The layer serves as the surface. Its atoms stay near their places in the lowest arrangement found in which all touch the slab, and none of the slab's moves by over about 1.8 Å. Each energy is taken against that layer alone. Whatever the equation names is added to the whole layer. Whether such a layer would form, or last at a process's temperature, isn't tested here.", "the_layer_alone_in_rev-vdW-DF2": {"copies_by_their_bonds": {"Al to 2 Al and 2 Ir": 4}}, "known_errors": ["Against 9 binding energies of H, O and small molecules on Ru, Rh and Ir, derived from measurements, the mean absolute error was 0.33 eV (29% of the mean size) in rev-vdW-DF2, 0.49 (43%) in r²SCAN+rVV10, 0.33 (29%) in optB88-vdW and 0.29 (25%) in RPBE. In rev-vdW-DF2, all of them were too strong. RPBE's error is mostly that of NH₃ and two alkanes, which it binds too weakly or not at all. In rev-vdW-DF2, 7 differences between them of over 0.2 eV (0.61 on average) were 25% off, and 100% had the right sign. So rev-vdW-DF2 missed our pass mark (0.2 eV and 25%, with differences under 50% off and 85% right in sign). Trends between faces are barely tested. No measured case had a halogen, a precursor or a large ligand, or was on Mo or a compound.", "In all 26 whole reactions that were checked against tabulated enthalpies (of metal halides, carbonyls and RuO₄), all four methods put the way from the gaseous precursor to the film too far uphill, by a mean 1.6 to 1.9 eV a molecule (47% to 57% of the mean size). Their spread doesn't show this error, and how it's shared among the steps is unknown.", "That check is of clean faces. Among spectators only two values were checked, water's binding among O on Ru and CO's barrier to burning among O on Rh (with 0.44 of a layer, against the measured 0.5), and the mean absolute error was 0.18 eV (20% of the mean size) in rev-vdW-DF2, 0.33 (37%) in r²SCAN+rVV10, 0.18 (21%) in optB88-vdW and 0.27 (30%) in RPBE. These are too few for a pass.", "A lower arrangement may exist. A fragment that is no step's reactant has seldom had such a start.", "Of 161 random states and tops on covered faces, a search twice as long from another seed found one lower by over 0.1 eV for 29 (18%), by 1.12 eV at most, and only a higher one for 25. It found one for 1 of the 2 that had none.", "In 14 random cases with no spin in the narrower cells, VASP's r²SCAN+rVV10 gave the saddles' heights over their two ends within 0.008 eV of this program's on average (1.0% of their mean size), and 0.04 eV at worst."], "search": "The learned potential PET-MAD relaxed 112 starts, and then 96 changes to the lowest. The starts brought the free molecule down onto the layer, and as that could bond its centre to the surface, 72 more were docked. Another learned potential relaxed the lowest again, with more starts. DFT relaxed 2 of the proposed structures.", "outcome": "No minimum was found in which it and the layer both stay whole. In rev-vdW-DF2 the lowest of the starts that broke gave Al(C2H5)2* + C2H5*.", "run_times": ["a search for a fragment's layers with the learned potential PET-MAD (84 atoms): 885 s on 16 vCPUs (AMD EPYC).", "anneals by molecular dynamics, and relaxations with a learned potential, and not DFT (68 atoms): 103 s on one shared H100.", "relaxations with a learned potential, and not DFT, 2 runs (68 to 90 atoms): 1 to 52 s each on one shared H100.", "rev-vdW-DF2 relaxation of a slab in our DFT code, 6 runs (68 to 90 atoms): 38 to 815 s each on 16 vCPUs (AMD EPYC, Intel Xeon).", "rev-vdW-DF2 single point on a slab in our DFT code, with a search for lower electronic states, 3 runs (68 atoms): 30 to 231 s each on 16 vCPUs (AMD EPYC, Intel Xeon).", "a search for a fragment's poses with the learned potential PET-MAD (90 atoms): 1,889 s on 16 vCPUs (AMD EPYC).", "r²SCAN+rVV10 single point on a slab in our DFT code, with a search for lower electronic states (68 atoms): 124 s on 16 vCPUs (AMD EPYC).", "optB88-vdW single point on a slab in our DFT code, with a search for lower electronic states (68 atoms): 75 s on 16 vCPUs (Intel Xeon).", "RPBE single point on a slab in our DFT code, with a search for lower electronic states (68 atoms): 22 s on 16 vCPUs (AMD EPYC)."]}